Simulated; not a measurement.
{"formula": "Ba6Nb5S17", "space_group": "P1", "property": "orbital make-up of the electronic states", "method": {"name": "r²SCAN+rVV10, with Löwdin's projections of the states", "program": "our DFT code", "known_error": "In our tests on 61 crystals, our DFT code and VASP agreed within 0.05 eV on a centre and 1 point on a share nine times in ten, but another choice of orbitals often changes a share by 10 to 60% of itself, and typically moves a centre by 0.1 eV, or by 0.3 for an early metal's d and 0.7 for a metal's p."}, "notes": ["Our DFT code projects the states on free atoms' orbitals, made orthogonal by Löwdin's method, and our own script averages over energy, so counts and shares are approximate.", "A shell's centre is the mean energy of the middle 80% of its filled states, over all its element's atoms, and its marks are the means around their 10% and 90% points. Its count includes its share of the bonds, so a formally empty shell has one too.", "Energies are from the valence-band top, and states are counted down to −17 eV. A shell may have gaps between its marks, so its centre is a mean and needn't be a level. Weight in a distant band can pull a mark far out, and the centre too.", "The shares of the highest filled and the lowest empty state are means over any states that are degenerate with them. Those within 0.3 eV can differ, since a flatter band nearby can outweigh that state.", "The rest of the states lies in shells that aren't named, such as most elements' outer s, or in no orbital, as between the atoms. Most metals' empty p shells aren't projected on, so their neighbours' counts and shares take in part of that weight.", "The empty d shell of Ba is projected on for the shares, and not for the counts.", "The d shell of Ba is wide enough to take in part of the neighbours' states, so its weight in the filled states can be too high.", "These states are calculated without spin–orbit coupling, which would split Ba 5p.", "The remaining notes are on the crystal's structure and ground state.", "r²SCAN+rVV10 can choose the wrong magnetic order, or give one to a crystal that really has none."], "caution": "The crystal's structure or ground state is in some doubt; see the notes after the results.", "values": {"filled_shells": {"Ba 5p": {"electrons_per_atom": 6.0, "centre_eV": -13.62, "lower_mark_eV": -14.3, "upper_mark_eV": -12.7}, "Nb 4d": {"electrons_per_atom": 3.9, "centre_eV": null, "lower_mark_eV": null, "upper_mark_eV": -1.7}, "S 3p": {"electrons_per_atom": 4.8, "centre_eV": -3.39, "lower_mark_eV": -5.2, "upper_mark_eV": -1.6}}, "shares_within_0.3_eV_of_the_valence_band_top_percent": {"Nb 4d": 52, "S 3p": 39, "Ba 5d": 4, "the rest": 5}, "shares_within_0.3_eV_of_the_conduction_band_bottom_percent": {"Nb 4d": 59, "S 3p": 27, "Ba 5d": 8, "the rest": 6}, "shares_of_the_highest_filled_state_percent": {"Nb 4d": 49, "S 3p": 43, "Ba 5d": 3, "the rest": 4}, "shares_of_the_lowest_empty_state_percent": {"Nb 4d": 58, "S 3p": 31, "Ba 5d": 6, "the rest": 6}}, "structure": {"cell": {"a": 8.772, "b": 8.949, "c": 8.915, "alpha": 83.53, "beta": 82.62, "gamma": 84.69}, "sites": [["Ba", "1a", 0, 0, 0], ["Ba", "1a", 0.1486, 0.8399, 0.5011], ["Ba", "1a", 0.3308, 0.3667, 0.331], ["Ba", "1a", 0.494, 0.175, 0.8656], ["Ba", "1a", 0.6635, 0.6719, 0.6834], ["Ba", "1a", 0.8201, 0.519, 0.178], ["Nb", "1a", 0.0838, 0.4223, 0.7559], ["Nb", "1a", 0.2454, 0.6074, 0.9166], ["Nb", "1a", 0.4342, 0.7804, 0.118], ["Nb", "1a", 0.7703, 0.0938, 0.3866], ["Nb", "1a", 0.9028, 0.2568, 0.5981], ["S", "1a", 0.0051, 0.1944, 0.3319], ["S", "1a", 0.1616, 0.3425, 0.0069], ["S", "1a", 0.1564, 0.6768, 0.1708], ["S", "1a", 0.1719, 0.173, 0.6564], ["S", "1a", 0.3074, 0.0102, 0.1761], ["S", "1a", 0.3367, 0.8517, 0.8208], ["S", "1a", 0.3368, 0.5097, 0.6668], ["S", "1a", 0.494, 0.6827, 0.3541], ["S", "1a", 0.498, 0.5222, 0.0068], ["S", "1a", 0.643, 0.1889, 0.1839], ["S", "1a", 0.642, 0.3196, 0.519], ["S", "1a", 0.6676, 0.8534, 0.0056], ["S", "1a", 0.8039, 0.0047, 0.6632], ["S", "1a", 0.8262, 0.3257, 0.8549], ["S", "1a", 0.8303, 0.8468, 0.3404], ["S", "1a", 0.9847, 0.6752, 0.8395], ["S", "1a", 0.9811, 0.5141, 0.5091]], "relaxed_in": "r²SCAN+rVV10", "starting_structure": "a calculated one from the Materials Project"}, "ground_state": {"method": "r²SCAN+rVV10", "program": "our DFT code", "energy_above_hull_meV_per_atom": 24, "magnetic_order": "antiferromagnetic", "kind_of_order_is_decided_in_this_method": false}, "notes_on_the_results": {"notes": ["Part of Nb 4d lies far down, among the s bands, which pull its lower mark down to −10.3 eV, and can pull its centre too, which comes out at −4.38 eV, so neither is given as a value.", "The highest energy at which Ba 5p holds most of the states is −13.45 eV, with no empty range between that and the next filled states.", "The remaining notes are on the crystal's structure and ground state.", "In r²SCAN+rVV10, a gap as narrow as this crystal's is often half the real one, or less."]}, "run_times": {"this_property": ["Our DFT code, r²SCAN+rVV10 single point with density of states, 2 runs (56 atoms, 3×3×3 k-mesh, 180-point k-mesh for the density of states, spin-polarised): 33 to 41 min each on 16 vCPUs (AMD EPYC).", "Of these, the runs added for the analysis of the shells (methods run: r²SCAN+rVV10) used 11 vCPU-hours.", "Of these, the runs added for the analysis of the band edges (methods run: r²SCAN+rVV10) used 8.8 vCPU-hours.", "A calculation may also rest on runs that weren't added for it."]}}